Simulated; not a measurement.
{"material": "NbIr₃ on Ge(001)", "family": "metallic compounds on silicon and germanium", "design": {"semiconductor": "Ge", "face": "(001)", "contact": "NbIr3"}, "name": "NbIr₃ on Ge(001)", "semiconductor": "Ge", "semiconductor_face": "(001)", "contact": "NbIr3", "contact_structure": "relaxed from COD 1538111", "contact_space_group": "Pm-3m", "spin": "none, so any magnetic order is left out", "terminating_element": null, "segregated_element": null, "method": "Periodic cells of alternating semiconductor and contact, each with two interfaces and its own orientation of the contact, which takes the strain. The learned potential PET-MAD chose each cell's endings and arrangement. Our DFT code then relaxed all but the semiconductor's middle in r²SCAN (PAW, 480 eV). A barrier joins r²SCAN's Fermi level to the bulk's HSE06 band edges through the electrostatic potential in that middle, with spin–orbit coupling in the valence edge. It and the interface energy are means of the cell's two interfaces. The interface energy is against the bulk semiconductor and the strained contact, whose strain energy is the learned potential's, at the chemical potentials given, which are in the middle of any range that is left free, and against the pure element for any added atoms. That with no reservoir has each cell at the potentials that favour it least, of those that the two crystals allow. A relaxation has settled once its forces are under 0.12 eV/Å and the next step promises under 0.03 eV, or once they are under 0.35 eV/Å and two steps have gained under 0.03 eV.", "check_against_measurements": {"summary": "This method failed its comparison with measurements on such contacts. Against published barriers of 12 compound contacts on Si and Ge, half of them sputtered nitrides and most with one reading, it was 0.30 eV off (root mean square). The difference between two contacts was 0.36 eV off, which is worse than the 0.26 eV of predicting none, and had the right sign in only 7 of 18 pairs that differ by 0.2 eV or more. Three of the nitrides, including the worst miss, had an amorphous layer at the interface, which the calculation lacks, but it fails without them too. SiGe and interface energies are unchecked. So these values are this method's, and aren't known to be a real contact's.", "properties": {}}, "known_limit": "In the comparison with measurements, six of the seven contacts on Ge whose electron barriers were calculated under 0.35 eV measure 0.49 to 0.60 eV. So a low calculated electron barrier on Ge, or a high one for holes, is probably not a real contact's.", "notes": ["every interface is clean and at 0 K; the search lets the outer 3 to 4 Å of each crystal mix, which for a reactive metal can take up most or all of the contact, as that may be only 11 Å thick", "the search is short and can miss the lowest arrangement, and the barriers have no image lowering or band bending", "the k-mesh is shifted to leave out the zone's centre, so states at a band's very edge aren't sampled; a negative barrier means that the Fermi level lies in the band, and its size is rough", "VASP supplied the band edges' small steps from the k-mesh to the true extrema, and the spin–orbit shift"], "caution": "Some of these results are doubtful; see the notes after them.", "electron_barrier_eV": 0.51, "hole_barrier_eV": 0.14, "hse06_band_gap_eV": 0.65, "interface_energy_J_per_m2": 1.05, "interface_energy_with_no_reservoir_J_per_m2": 1.37, "values_are": "means over the cells", "cells_without_a_result": 0, "barrier_standard_error_eV": 0.07, "barrier_standard_error_is": "from the 0.14 eV by which such a contact's cells usually scatter", "chemical_potentials_against_the_elements_eV": {"Ge": 0.0, "Nb": -1.35, "Ir": -0.45}, "cells": [{"contact_face": "(100)", "contact_strains_percent": [2.9, 2.9], "area_angstrom2": 80.5, "formula": "Ge82Ir56Nb15", "electron_barrier_eV": 0.64, "hole_barrier_eV": 0.01, "interface_energy_J_per_m2": 0.8, "rough_electron_barriers_at_the_semiconductors_upper_and_lower_faces_from_the_field_in_its_middle_eV": [0.77, 0.51], "depth_of_the_deepest_atom_whose_bonding_differs_from_the_bulks_angstrom": 5.5, "k_mesh": [4, 4, 1], "largest_force_eV_per_angstrom": 0.089, "relaxation_settled": true, "thickest_mixed_layer_angstrom": 2.3, "contact_atoms": 71, "contact_atoms_over_3.6_angstrom_from_the_semiconductors": 37, "structure_from_the_learned_potential": {"lattice_angstrom": [[4.013, 8.027, 0.0], [-8.027, 4.013, 0.0], [1.161, -4.366, 36.239]], "species": ["Ir", "Ir", "Ir", "Nb", "Ir", "Ir", "Nb", "Nb", "Nb", "Nb", "Ir", "Ir", "Ir", "Ir", "Ir", "Ir", "Ir", "Ir", "Ir", "Ir", "Ge", "Ge", "Ge", "Ge", "Ge", "Ge", "Ge", "Ge", "Ge", "Ge", "Ge", "Ge", "Ge", "Ge", "Ge", "Ge", "Ge", "Ge", "Ge", "Ge", "Ge", "Ge", "Ge", "Ge", "Ge", "Ge", "Ge", "Ge", "Ge", "Ge", "Ge", "Ge", "Ge", "Ge", "Ge", "Ge", "Ge", "Ge", "Ge", "Ge", "Ge", "Ge", "Ge", "Ge", "Ge", "Ge", "Ge", "Ge", "Ge", "Ge", "Ge", "Ge", "Ge", "Ge", "Ge", "Ge", "Ge", "Ge", "Ge", "Ge", "Ge", "Ge", "Ge", "Ge", "Ge", "Ge", "Ge", "Ge", "Ge", "Ge", "Ge", "Ge", "Ge", "Ge", "Ir", "Ge", "Ge", "Ge", "Ge", "Ge", "Ge", "Ge", "Ge", "Ir", "Ir", "Ir", "Ir", "Ir", "Ir", "Ir", "Ir", "Ir", "Ir", "Nb", "Nb", "Nb", "Ir", "Ir", "Nb", "Nb", "Ir", "Ir", "Ir", "Ir", "Ir", "Ir", "Ir", "Ir", "Ir", "Ir", "Ir", "Ir", "Ir", "Nb", "Nb", "Nb", "Nb", "Nb", "Ir", "Ir", "Ir", "Ir", "Ir", "Ir", "Ir", "Ir", "Ir", "Ir", "Ir", "Ir", "Ir", "Ir", "Ir"], "cartesian_positions_angstrom": [[-0.306, 0.25, -15.716], [-2.662, 3.512, -15.682], [-5.023, 6.73, -15.67], [0.133, 3.116, -15.694], [-1.89, 9.065, -15.64], [0.521, 5.909, -15.64], [-5.488, 3.899, -15.691], [0.937, 8.73, -15.684], [-4.671, 9.506, -15.677], [-2.279, 6.293, -15.633], [-6.72, 5.495, -13.945], [-1.45, 1.871, -13.844], [-4.272, 2.303, -13.838], [-3.095, 10.761, -13.81], [2.149, 7.092, -13.788], [-3.905, 5.096, -13.769], [1.752, 4.287, -13.769], [-1.074, 4.656, -13.736], [-0.663, 7.512, -13.622], [-3.491, 7.919, -13.582], [-5.331, 6.526, -12.266], [-2.693, 3.423, -12.246], [-1.828, 9.379, -12.207], [1.078, 8.668, -12.195], [-2.301, 6.262, -12.154], [0.517, 5.702, -12.152], [-0.036, 0.494, -12.139], [-4.665, 9.628, -12.149], [1.967, 5.956, -10.065], [-2.898, 2.058, -10.001], [-5.178, 6.087, -9.839], [-1.395, 9.946, -9.825], [-2.662, 6.062, -9.71], [1.959, 8.063, -8.696], [-5.942, 4.037, -8.644], [-5.954, 8.038, -8.545], [-2.094, 3.971, -8.532], [-1.986, 8.03, -8.408], [-0.004, 0.042, -7.27], [-0.003, 3.973, -7.184], [0.066, 7.933, -7.077], [-4.044, 4.008, -7.036], [-4.015, 8.139, -7.028], [0.0, 9.988, -5.672], [-4.018, 6.061, -5.666], [-4.011, 10.15, -5.682], [0.001, 1.989, -5.728], [0.006, 5.943, -5.677], [2.007, 6.02, -4.257], [-2.007, 2.007, -4.257], [-2.007, 6.02, -4.257], [-2.007, 10.033, -4.257], [-6.02, 6.02, -4.257], [2.007, 8.027, -2.838], [-2.007, 4.013, -2.838], [-2.007, 8.027, -2.838], [-6.02, 4.013, -2.838], [-6.02, 8.027, -2.838], [-4.013, 8.027, -1.419], [0.0, 0.0, -1.419], [0.0, 4.013, -1.419], [0.0, 8.027, -1.419], [-4.013, 4.013, -1.419], [-4.013, 10.033, 0.0], [0.0, 2.007, 0.0], [0.0, 6.02, 0.0], [0.0, 10.033, 0.0], [-4.013, 6.02, 0.0], [-2.007, 6.02, 1.419], [-2.007, 10.033, 1.419], [-6.02, 6.02, 1.419], [2.007, 6.02, 1.419], [-2.007, 2.007, 1.419], [-2.007, 8.027, 2.838], [-6.02, 4.013, 2.838], [-6.02, 8.027, 2.838], [2.007, 8.027, 2.838], [-2.007, 4.013, 2.838], [0.0, 4.013, 4.257], [0.0, 8.027, 4.257], [-4.013, 4.013, 4.257], [-4.013, 8.027, 4.257], [0.0, 0.0, 4.257], [-0.137, 5.996, 5.845], [0.006, 10.069, 5.67], [-3.873, 5.953, 5.768], [-4.048, 10.091, 5.702], [0.018, 1.992, 5.632], [-1.797, 7.833, 7.496], [-3.497, 3.933, 8.841], [-6.021, 5.369, 6.913], [2.004, 6.864, 6.995], [-1.952, 1.424, 6.968], [-2.053, 10.818, 6.962], [-2.019, 5.478, 7.336], [2.089, 4.338, 9.174], [-3.102, 7.778, 9.549], [-0.788, 5.012, 9.395], [-1.236, 2.001, 9.382], [-2.616, 10.692, 9.436], [-0.074, 9.313, 8.993], [-6.187, 5.59, 9.391], [2.336, 7.085, 9.455], [4.103, 8.354, 10.827], [0.476, 3.157, 10.869], [-4.333, 9.552, 10.941], [-1.499, 9.147, 11.052], [-2.311, 3.566, 11.048], [-4.737, 6.764, 11.055], [1.27, 8.748, 11.013], [-5.051, 3.977, 10.935], [0.872, 5.92, 11.053], [-1.906, 6.346, 11.174], [-1.104, 1.914, 12.896], [-2.708, 10.778, 12.888], [2.085, 4.337, 12.9], [-6.354, 5.519, 12.857], [2.514, 7.149, 12.888], [-3.518, 5.156, 12.936], [-0.317, 7.542, 12.94], [0.096, 10.377, 12.9], [-0.696, 4.675, 12.922], [-3.142, 7.995, 12.934], [-1.915, 6.344, 14.831], [-4.329, 9.569, 14.829], [1.304, 8.768, 14.822], [-5.148, 3.938, 14.818], [0.501, 3.121, 14.82], [0.905, 5.948, 14.826], [-1.522, 9.173, 14.832], [4.101, 8.349, 14.82], [-2.31, 3.524, 14.833], [-4.736, 6.748, 14.828], [-0.308, 7.56, 16.736], [-2.719, 10.769, 16.739], [-1.111, 1.936, 16.733], [-3.525, 5.143, 16.732], [2.091, 4.342, 16.736], [-0.699, 4.738, 16.732], [-3.12, 7.945, 16.738], [2.491, 7.154, 16.739], [0.086, 10.366, 16.738], [-6.336, 5.536, 16.737], [-1.913, 6.334, 18.637], [-4.334, 9.56, 18.635], [1.304, 8.77, 18.643], [-5.126, 3.951, 18.652], [0.484, 3.134, 18.657], [0.893, 5.937, 18.65], [-1.51, 9.164, 18.647], [4.097, 8.376, 18.646], [-2.306, 3.538, 18.642], [-4.734, 6.733, 18.637]]}, "structure_relaxed_in_r2scan": {"lattice_angstrom": [[4.013, 8.027, 0.0], [-8.027, 4.013, 0.0], [1.16, -4.4, 36.174]], "species": ["Ir", "Ir", "Ir", "Nb", "Ir", "Ir", "Nb", "Nb", "Nb", "Nb", "Ir", "Ir", "Ir", "Ir", "Ir", "Ir", "Ir", "Ir", "Ir", "Ir", "Ge", "Ge", "Ge", "Ge", "Ge", "Ge", "Ge", "Ge", "Ge", "Ge", "Ge", "Ge", "Ge", "Ge", "Ge", "Ge", "Ge", "Ge", "Ge", "Ge", "Ge", "Ge", "Ge", "Ge", "Ge", "Ge", "Ge", "Ge", "Ge", "Ge", "Ge", "Ge", "Ge", "Ge", "Ge", "Ge", "Ge", "Ge", "Ge", "Ge", "Ge", "Ge", "Ge", "Ge", "Ge", "Ge", "Ge", "Ge", "Ge", "Ge", "Ge", "Ge", "Ge", "Ge", "Ge", "Ge", "Ge", "Ge", "Ge", "Ge", "Ge", "Ge", "Ge", "Ge", "Ge", "Ge", "Ge", "Ge", "Ge", "Ge", "Ge", "Ge", "Ge", "Ge", "Ir", "Ge", "Ge", "Ge", "Ge", "Ge", "Ge", "Ge", "Ge", "Ir", "Ir", "Ir", "Ir", "Ir", "Ir", "Ir", "Ir", "Ir", "Ir", "Nb", "Nb", "Nb", "Ir", "Ir", "Nb", "Nb", "Ir", "Ir", "Ir", "Ir", "Ir", "Ir", "Ir", "Ir", "Ir", "Ir", "Ir", "Ir", "Ir", "Nb", "Nb", "Nb", "Nb", "Nb", "Ir", "Ir", "Ir", "Ir", "Ir", "Ir", "Ir", "Ir", "Ir", "Ir", "Ir", "Ir", "Ir", "Ir", "Ir"], "cartesian_positions_angstrom": [[-0.294, 0.255, -15.701], [-2.666, 3.528, -15.674], [-5.038, 6.741, -15.658], [0.144, 3.112, -15.639], [-1.901, 9.079, -15.623], [0.521, 5.924, -15.627], [-5.501, 3.905, -15.634], [0.919, 8.743, -15.646], [-4.676, 9.506, -15.634], [-2.277, 6.297, -15.603], [-6.722, 5.496, -13.899], [-1.467, 1.873, -13.848], [-4.27, 2.305, -13.83], [-3.108, 10.761, -13.776], [2.14, 7.108, -13.787], [-3.883, 5.107, -13.752], [1.749, 4.298, -13.754], [-1.087, 4.688, -13.725], [-0.661, 7.532, -13.552], [-3.496, 7.935, -13.528], [-5.329, 6.526, -12.238], [-2.684, 3.416, -12.228], [-1.805, 9.415, -12.17], [1.133, 8.682, -12.129], [-2.315, 6.263, -12.12], [0.533, 5.724, -12.143], [-0.032, 0.521, -12.077], [-4.674, 9.653, -12.114], [1.963, 5.968, -10.034], [-2.877, 2.008, -9.93], [-5.187, 6.097, -9.82], [-1.376, 9.931, -9.79], [-2.673, 6.044, -9.702], [1.956, 8.052, -8.623], [-5.943, 4.029, -8.646], [-5.965, 8.037, -8.524], [-2.091, 3.954, -8.527], [-1.992, 8.013, -8.405], [0.008, 0.033, -7.234], [-0.011, 3.968, -7.163], [0.043, 7.918, -7.048], [-4.04, 4.002, -7.036], [-4.016, 8.128, -7.025], [-0.003, 9.986, -5.671], [-4.022, 6.05, -5.671], [-4.008, 10.129, -5.672], [0.002, 1.987, -5.714], [0.004, 5.938, -5.661], [2.007, 6.02, -4.257], [-2.007, 2.007, -4.257], [-2.007, 6.02, -4.257], [-2.007, 10.033, -4.257], [-6.02, 6.02, -4.257], [2.007, 8.027, -2.838], [-2.007, 4.013, -2.838], [-2.007, 8.027, -2.838], [-6.02, 4.013, -2.838], [-6.02, 8.027, -2.838], [-4.013, 8.027, -1.419], [0.0, 0.0, -1.419], [0.0, 4.013, -1.419], [0.0, 8.027, -1.419], [-4.013, 4.013, -1.419], [-4.013, 10.033, 0.0], [0.0, 2.007, 0.0], [0.0, 6.02, 0.0], [0.0, 10.033, 0.0], [-4.013, 6.02, 0.0], [-2.007, 6.02, 1.419], [-2.007, 10.033, 1.419], [-6.02, 6.02, 1.419], [2.007, 6.02, 1.419], [-2.007, 2.007, 1.419], [-2.007, 8.027, 2.838], [-6.02, 4.013, 2.838], [-6.02, 8.027, 2.838], [2.007, 8.027, 2.838], [-2.007, 4.013, 2.838], [0.0, 4.013, 4.257], [0.0, 8.027, 4.257], [-4.013, 4.013, 4.257], [-4.013, 8.027, 4.257], [0.0, 0.0, 4.257], [-0.083, 6.013, 5.823], [0.005, 10.062, 5.678], [-3.854, 5.969, 5.758], [-4.039, 10.098, 5.705], [0.036, 1.989, 5.64], [-1.656, 7.744, 7.6], [-3.47, 4.001, 8.858], [-5.991, 5.378, 6.925], [2.022, 6.904, 6.991], [-1.934, 1.456, 6.962], [-2.051, 10.828, 6.967], [-1.981, 5.454, 7.28], [2.084, 4.309, 9.111], [-3.109, 7.768, 9.569], [-0.795, 4.988, 9.398], [-1.224, 1.97, 9.381], [-2.641, 10.678, 9.43], [-0.074, 9.471, 9.076], [-6.189, 5.568, 9.406], [2.302, 7.06, 9.453], [4.094, 8.332, 10.813], [0.474, 3.137, 10.875], [-4.345, 9.524, 10.929], [-1.518, 9.124, 11.065], [-2.314, 3.541, 11.045], [-4.742, 6.741, 11.058], [1.279, 8.724, 11.024], [-5.07, 3.944, 10.948], [0.866, 5.892, 11.064], [-1.912, 6.32, 11.168], [-1.114, 1.891, 12.892], [-2.709, 10.752, 12.886], [2.086, 4.311, 12.882], [-6.359, 5.507, 12.87], [2.52, 7.121, 12.891], [-3.527, 5.136, 12.902], [-0.312, 7.513, 12.906], [0.096, 10.359, 12.903], [-0.698, 4.662, 12.931], [-3.152, 7.969, 12.94], [-1.921, 6.323, 14.816], [-4.331, 9.546, 14.819], [1.309, 8.745, 14.812], [-5.156, 3.91, 14.81], [0.496, 3.094, 14.807], [0.901, 5.926, 14.816], [-1.528, 9.154, 14.813], [4.098, 8.327, 14.806], [-2.312, 3.496, 14.807], [-4.743, 6.724, 14.818], [-0.312, 7.528, 16.716], [-2.719, 10.746, 16.722], [-1.116, 1.908, 16.718], [-3.528, 5.119, 16.712], [2.088, 4.315, 16.721], [-0.708, 4.72, 16.706], [-3.119, 7.924, 16.716], [2.49, 7.132, 16.719], [0.082, 10.344, 16.71], [-6.341, 5.514, 16.716], [-1.913, 6.306, 18.608], [-4.344, 9.527, 18.617], [1.308, 8.755, 18.624], [-5.126, 3.925, 18.621], [0.478, 3.108, 18.623], [0.892, 5.906, 18.613], [-1.515, 9.145, 18.617], [4.087, 8.363, 18.621], [-2.314, 3.518, 18.61], [-4.732, 6.704, 18.608]]}}, {"contact_face": "(100)", "contact_strains_percent": [2.9, 2.9], "area_angstrom2": 64.4, "formula": "Ge60Ir44Nb12", "electron_barrier_eV": 0.42, "hole_barrier_eV": 0.23, "interface_energy_J_per_m2": 0.73, "k_mesh": [4, 4, 1], "largest_force_eV_per_angstrom": 0.105, "relaxation_settled": true, "thickest_mixed_layer_angstrom": 0.0, "contact_atoms": 56, "contact_atoms_over_3.6_angstrom_from_the_semiconductors": 32, "structure_from_the_learned_potential": {"lattice_angstrom": [[8.027, 0.0, 0.0], [0.0, 8.027, 0.0], [1.981, -2.008, 34.425]], "species": ["Ir", "Ir", "Ir", "Ir", "Nb", "Nb", "Nb", "Nb", "Ir", "Ir", "Ir", "Ir", "Ir", "Ir", "Ir", "Ir", "Ge", "Ge", "Ge", "Ge", "Ge", "Ge", "Ge", "Ge", "Ge", "Ge", "Ge", "Ge", "Ge", "Ge", "Ge", "Ge", "Ge", "Ge", "Ge", "Ge", "Ge", "Ge", "Ge", "Ge", "Ge", "Ge", "Ge", "Ge", "Ge", "Ge", "Ge", "Ge", "Ge", "Ge", "Ge", "Ge", "Ge", "Ge", "Ge", "Ge", "Ge", "Ge", "Ge", "Ge", "Ge", "Ge", "Ge", "Ge", "Ge", "Ge", "Ge", "Ge", "Ge", "Ge", "Ge", "Ge", "Ge", "Ge", "Ge", "Ge", "Ir", "Ir", "Ir", "Ir", "Ir", "Ir", "Ir", "Ir", "Nb", "Nb", "Nb", "Nb", "Ir", "Ir", "Ir", "Ir", "Ir", "Ir", "Ir", "Ir", "Ir", "Ir", "Ir", "Ir", "Nb", "Nb", "Nb", "Nb", "Ir", "Ir", "Ir", "Ir", "Ir", "Ir", "Ir", "Ir", "Ir", "Ir", "Ir", "Ir"], "cartesian_positions_angstrom": [[2.017, 2.006, -13.399], [6.03, 6.022, -13.399], [2.017, 6.022, -13.399], [6.03, 2.006, -13.399], [8.034, 4.021, -13.344], [4.021, 4.021, -13.344], [4.02, 8.034, -13.342], [8.034, 8.034, -13.342], [2.016, 4.016, -11.543], [6.029, 4.016, -11.542], [6.029, 8.03, -11.538], [4.022, 2.011, -11.525], [2.016, 8.03, -11.537], [8.036, 6.023, -11.525], [8.036, 2.011, -11.525], [4.022, 6.023, -11.525], [6.027, 6.022, -10.006], [2.014, 6.021, -10.006], [2.014, 2.014, -10.006], [6.027, 2.013, -10.006], [2.013, 8.031, -8.536], [6.026, 8.031, -8.535], [6.026, 4.018, -8.529], [2.013, 4.018, -8.528], [4.019, 8.031, -7.122], [8.033, 0.004, -7.122], [4.02, 4.017, -7.118], [8.033, 4.017, -7.118], [4.015, 6.025, -5.689], [4.015, 2.01, -5.689], [0.001, 6.025, -5.689], [0.001, 2.01, -5.689], [6.02, 2.007, -4.257], [6.02, 6.02, -4.257], [2.007, 2.007, -4.257], [2.007, 6.02, -4.257], [6.02, 4.013, -2.838], [6.02, 8.027, -2.838], [2.007, 4.013, -2.838], [2.007, 8.027, -2.838], [0.0, 0.0, -1.419], [0.0, 4.013, -1.419], [4.013, 0.0, -1.419], [4.013, 4.013, -1.419], [0.0, 2.007, 0.0], [0.0, 6.02, 0.0], [4.013, 2.007, 0.0], [4.013, 6.02, 0.0], [2.007, 6.02, 1.419], [2.007, 2.007, 1.419], [6.02, 6.02, 1.419], [6.02, 2.007, 1.419], [2.007, 8.027, 2.838], [2.007, 4.013, 2.838], [6.02, 8.027, 2.838], [6.02, 4.013, 2.838], [4.013, 4.013, 4.257], [4.013, 0.0, 4.257], [8.027, 4.013, 4.257], [8.027, 0.0, 4.257], [4.01, 6.019, 5.69], [4.01, 2.006, 5.69], [8.023, 6.019, 5.69], [8.023, 2.006, 5.69], [6.015, 1.999, 7.119], [2.002, 1.998, 7.119], [6.015, 6.011, 7.119], [2.002, 6.012, 7.119], [6.013, 8.017, 8.53], [2.0, 4.004, 8.531], [6.013, 4.004, 8.532], [2.0, 8.017, 8.533], [8.015, 4.012, 10.004], [4.002, 8.025, 10.004], [4.0, 4.012, 10.004], [8.013, 8.025, 10.004], [8.011, 6.019, 11.52], [8.011, 2.006, 11.52], [3.998, 6.019, 11.52], [3.998, 2.006, 11.52], [1.993, -0.001, 11.536], [6.006, 4.013, 11.537], [1.993, 4.013, 11.538], [6.006, -0.001, 11.539], [1.989, 2.008, 13.341], [6.002, 6.021, 13.341], [1.989, 6.022, 13.341], [6.002, 2.009, 13.341], [8.012, 4.011, 13.401], [3.999, 8.025, 13.401], [8.013, 8.025, 13.401], [4.0, 4.012, 13.401], [1.992, 4.013, 15.311], [1.992, 8.027, 15.311], [6.006, 4.014, 15.311], [6.006, 8.027, 15.311], [3.998, 2.008, 15.314], [3.998, 6.021, 15.314], [8.011, 2.008, 15.314], [8.011, 6.021, 15.314], [1.99, 2.011, 17.211], [1.99, 6.024, 17.211], [6.003, 2.011, 17.211], [6.004, 6.024, 17.211], [3.997, 4.012, 17.214], [3.997, 8.026, 17.214], [8.01, 4.012, 17.214], [8.01, 8.026, 17.214], [1.992, 4.015, 19.111], [1.992, 8.028, 19.11], [6.005, 4.015, 19.11], [6.005, 8.028, 19.111], [3.998, 2.009, 19.111], [3.998, 6.023, 19.111], [8.011, 2.009, 19.111], [8.011, 6.023, 19.111]]}, "structure_relaxed_in_r2scan": {"lattice_angstrom": [[8.027, 0.0, 0.0], [0.0, 8.027, 0.0], [1.988, -2.004, 34.336]], "species": ["Ir", "Ir", "Ir", "Ir", "Nb", "Nb", "Nb", "Nb", "Ir", "Ir", "Ir", "Ir", "Ir", "Ir", "Ir", "Ir", "Ge", "Ge", "Ge", "Ge", "Ge", "Ge", "Ge", "Ge", "Ge", "Ge", "Ge", "Ge", "Ge", "Ge", "Ge", "Ge", "Ge", "Ge", "Ge", "Ge", "Ge", "Ge", "Ge", "Ge", "Ge", "Ge", "Ge", "Ge", "Ge", "Ge", "Ge", "Ge", "Ge", "Ge", "Ge", "Ge", "Ge", "Ge", "Ge", "Ge", "Ge", "Ge", "Ge", "Ge", "Ge", "Ge", "Ge", "Ge", "Ge", "Ge", "Ge", "Ge", "Ge", "Ge", "Ge", "Ge", "Ge", "Ge", "Ge", "Ge", "Ir", "Ir", "Ir", "Ir", "Ir", "Ir", "Ir", "Ir", "Nb", "Nb", "Nb", "Nb", "Ir", "Ir", "Ir", "Ir", "Ir", "Ir", "Ir", "Ir", "Ir", "Ir", "Ir", "Ir", "Nb", "Nb", "Nb", "Nb", "Ir", "Ir", "Ir", "Ir", "Ir", "Ir", "Ir", "Ir", "Ir", "Ir", "Ir", "Ir"], "cartesian_positions_angstrom": [[2.012, 2.005, -13.378], [6.026, 6.019, -13.378], [2.012, 6.019, -13.378], [6.025, 2.005, -13.378], [8.034, 4.011, -13.256], [4.02, 4.011, -13.256], [4.021, 8.025, -13.257], [8.034, 8.025, -13.257], [2.013, 4.013, -11.507], [6.026, 4.013, -11.507], [6.026, 8.026, -11.506], [4.019, 2.006, -11.519], [2.013, 8.026, -11.507], [8.032, 6.019, -11.519], [8.032, 2.006, -11.519], [4.019, 6.019, -11.519], [6.024, 6.02, -9.978], [2.011, 6.02, -9.978], [2.011, 2.007, -9.978], [6.024, 2.007, -9.978], [2.012, 8.027, -8.541], [6.025, 8.027, -8.541], [6.025, 4.014, -8.54], [2.012, 4.014, -8.539], [4.017, 8.025, -7.132], [8.031, -0.002, -7.132], [4.018, 4.012, -7.131], [8.031, 4.012, -7.131], [4.014, 6.019, -5.699], [4.014, 2.005, -5.699], [0.001, 6.019, -5.699], [0.001, 2.005, -5.699], [6.02, 2.007, -4.257], [6.02, 6.02, -4.257], [2.007, 2.007, -4.257], [2.007, 6.02, -4.257], [6.02, 4.013, -2.838], [6.02, 8.027, -2.838], [2.007, 4.013, -2.838], [2.007, 8.027, -2.838], [0.0, 0.0, -1.419], [0.0, 4.013, -1.419], [4.013, 0.0, -1.419], [4.013, 4.013, -1.419], [0.0, 2.007, 0.0], [0.0, 6.02, 0.0], [4.013, 2.007, 0.0], [4.013, 6.02, 0.0], [2.007, 6.02, 1.419], [2.007, 2.007, 1.419], [6.02, 6.02, 1.419], [6.02, 2.007, 1.419], [2.007, 8.027, 2.838], [2.007, 4.013, 2.838], [6.02, 8.027, 2.838], [6.02, 4.013, 2.838], [4.013, 4.013, 4.257], [4.013, 0.0, 4.257], [8.027, 4.013, 4.257], [8.027, 0.0, 4.257], [4.009, 6.021, 5.702], [4.009, 2.007, 5.702], [8.022, 6.021, 5.702], [8.022, 2.007, 5.702], [6.014, 2.009, 7.138], [2.001, 2.009, 7.138], [6.014, 6.022, 7.138], [2.001, 6.022, 7.138], [6.012, 8.029, 8.551], [1.999, 4.016, 8.552], [6.012, 4.016, 8.551], [1.999, 8.029, 8.552], [8.016, 4.013, 9.995], [4.003, 8.026, 9.995], [4.003, 4.013, 9.995], [8.016, 8.026, 9.995], [8.016, 6.021, 11.538], [8.016, 2.007, 11.538], [4.002, 6.021, 11.538], [4.002, 2.007, 11.538], [1.995, 0.001, 11.527], [6.008, 4.014, 11.527], [1.995, 4.014, 11.527], [6.008, 0.001, 11.527], [1.996, 2.008, 13.278], [6.01, 6.022, 13.278], [1.996, 6.021, 13.278], [6.01, 2.008, 13.278], [8.014, 4.015, 13.397], [4.001, 8.028, 13.397], [8.014, 8.028, 13.397], [4.001, 4.015, 13.397], [1.994, 4.015, 15.298], [1.994, 8.028, 15.298], [6.008, 4.015, 15.298], [6.008, 8.028, 15.298], [4.002, 2.009, 15.291], [4.002, 6.022, 15.291], [8.015, 2.009, 15.291], [8.015, 6.022, 15.291], [1.994, 2.009, 17.18], [1.995, 6.022, 17.18], [6.008, 2.009, 17.18], [6.008, 6.022, 17.18], [4.001, 4.015, 17.179], [4.001, 8.028, 17.179], [8.014, 4.015, 17.179], [8.014, 8.028, 17.179], [1.994, 4.015, 19.068], [1.994, 8.028, 19.068], [6.007, 4.015, 19.068], [6.007, 8.028, 19.068], [4.001, 2.009, 19.061], [4.001, 6.022, 19.061], [8.014, 2.009, 19.061], [8.014, 6.022, 19.06]]}}, {"contact_face": "(110)", "contact_strains_percent": [2.9, -3.0], "area_angstrom2": 64.4, "formula": "Ge59Ir40Nb12", "electron_barrier_eV": 0.57, "hole_barrier_eV": 0.08, "interface_energy_J_per_m2": 1.23, "rough_electron_barriers_at_the_semiconductors_upper_and_lower_faces_from_the_field_in_its_middle_eV": [0.41, 0.74], "depth_of_the_deepest_atom_whose_bonding_differs_from_the_bulks_angstrom": 5.6, "k_mesh": [6, 2, 1], "largest_force_eV_per_angstrom": 0.105, "relaxation_settled": true, "thickest_mixed_layer_angstrom": 2.5, "contact_atoms": 52, "contact_atoms_over_3.6_angstrom_from_the_semiconductors": 25, "structure_from_the_learned_potential": {"lattice_angstrom": [[4.013, 4.013, 0.0], [-8.027, 8.027, 0.0], [-0.613, 2.473, 32.605]], "species": ["Ir", "Ir", "Ir", "Ir", "Ir", "Ir", "Nb", "Nb", "Nb", "Ir", "Ir", "Ir", "Ge", "Ir", "Ir", "Ir", "Ge", "Ir", "Ge", "Ge", "Ge", "Ir", "Ge", "Ge", "Ge", "Ge", "Ge", "Ge", "Ge", "Ge", "Ge", "Ge", "Ge", "Ge", "Ge", "Ge", "Ge", "Ge", "Ge", "Ge", "Ge", "Ge", "Ge", "Ge", "Ge", "Ge", "Ge", "Ge", "Ge", "Ge", "Ge", "Ge", "Ge", "Ge", "Ge", "Ge", "Ge", "Ge", "Ge", "Ge", "Ge", "Ge", "Ge", "Ge", "Ge", "Ge", "Ge", "Ge", "Ge", "Ir", "Ge", "Ge", "Ge", "Ge", "Ge", "Ge", "Ir", "Ir", "Ir", "Ir", "Ge", "Ir", "Ir", "Ir", "Nb", "Nb", "Nb", "Ir", "Ir", "Ir", "Ir", "Ir", "Ir", "Nb", "Nb", "Nb", "Ir", "Ir", "Ir", "Ir", "Ir", "Ir", "Ir", "Ir", "Ir", "Nb", "Nb", "Nb", "Ir", "Ir", "Ir"], "cartesian_positions_angstrom": [[-5.482, 7.928, -13.829], [-0.106, 2.572, -13.796], [-2.802, 5.231, -13.788], [-3.446, 9.95, -13.767], [-0.797, 7.275, -13.786], [1.909, 4.574, -13.715], [-0.461, 4.976, -12.507], [-3.133, 7.551, -12.47], [2.286, 2.257, -12.422], [-5.109, 5.603, -12.39], [-2.466, 2.944, -12.381], [0.268, 0.226, -12.325], [-0.383, 2.263, -11.128], [-3.552, 9.713, -11.025], [-0.797, 7.301, -11.028], [-2.799, 5.321, -10.96], [-5.819, 7.535, -10.938], [1.774, 4.461, -10.926], [-0.365, 5.194, -9.834], [-2.906, 7.621, -9.72], [-5.265, 10.607, -9.562], [-1.458, 3.152, -9.094], [-3.672, 4.111, -9.025], [-5.864, 8.401, -8.51], [2.085, 4.85, -8.312], [-7.894, 8.036, -7.127], [-0.057, 3.931, -7.222], [-3.614, 7.95, -7.205], [-0.819, 8.048, -6.909], [0.044, 2.003, -5.659], [-0.078, 5.981, -5.736], [-4.019, 6.01, -5.69], [-3.974, 10.005, -5.739], [-2.007, 10.033, -4.257], [2.007, 2.007, -4.257], [2.007, 6.02, -4.257], [-2.007, 6.02, -4.257], [-6.02, 8.027, -2.838], [2.007, 4.013, -2.838], [-2.007, 4.013, -2.838], [-2.007, 8.027, -2.838], [0.0, 8.027, -1.419], [-4.013, 8.027, -1.419], [4.013, 4.013, -1.419], [0.0, 4.013, -1.419], [-4.013, 6.02, 0.0], [-4.013, 10.033, 0.0], [0.0, 2.007, 0.0], [0.0, 6.02, 0.0], [2.007, 6.02, 1.419], [-2.007, 6.02, 1.419], [-2.007, 10.033, 1.419], [2.007, 2.007, 1.419], [-2.007, 4.013, 2.838], [-2.007, 8.027, 2.838], [-6.02, 8.027, 2.838], [2.007, 4.013, 2.838], [4.013, 4.013, 4.257], [0.0, 4.013, 4.257], [0.0, 8.027, 4.257], [-4.013, 8.027, 4.257], [0.099, 1.982, 5.733], [-0.025, 6.033, 5.734], [-4.036, 6.056, 5.675], [-4.047, 10.007, 5.62], [-6.114, 6.091, 7.031], [-5.882, 9.716, 7.217], [-2.229, 5.882, 7.321], [2.238, 5.89, 7.335], [0.004, 6.426, 8.19], [-2.007, 8.14, 8.471], [2.571, 3.737, 8.53], [-3.5, 4.713, 9.05], [-6.257, 7.74, 8.97], [-0.392, 2.659, 9.294], [-0.367, 5.417, 10.499], [1.846, 2.433, 10.519], [-5.161, 5.924, 10.5], [-0.094, 0.366, 10.498], [-2.505, 3.156, 10.599], [-3.222, 7.929, 10.643], [-3.75, 10.06, 11.834], [-1.06, 7.404, 11.885], [1.605, 4.706, 11.927], [-5.793, 8.108, 11.869], [-3.017, 5.35, 11.958], [-0.335, 2.722, 12.022], [-5.383, 5.752, 13.24], [-0.029, 0.376, 13.263], [-2.72, 3.054, 13.305], [2.013, 2.394, 13.302], [-3.379, 7.756, 13.336], [-0.694, 5.098, 13.363], [1.638, 4.719, 14.663], [-1.051, 7.434, 14.633], [-3.712, 10.077, 14.647], [-0.371, 2.719, 14.692], [-3.059, 5.405, 14.666], [-5.729, 8.077, 14.646], [-0.04, 0.378, 16.062], [-2.723, 3.052, 16.07], [-5.401, 5.732, 16.04], [1.969, 2.391, 16.056], [-0.716, 5.064, 16.066], [-3.396, 7.726, 16.064], [-0.395, 2.715, 17.474], [-3.056, 5.385, 17.475], [-5.725, 8.081, 17.44], [1.621, 4.73, 17.468], [-1.052, 7.4, 17.449], [-3.729, 10.072, 17.439]]}, "structure_relaxed_in_r2scan": {"lattice_angstrom": [[4.013, 4.013, 0.0], [-8.027, 8.027, 0.0], [-0.598, 2.486, 32.552]], "species": ["Ir", "Ir", "Ir", "Ir", "Ir", "Ir", "Nb", "Nb", "Nb", "Ir", "Ir", "Ir", "Ge", "Ir", "Ir", "Ir", "Ge", "Ir", "Ge", "Ge", "Ge", "Ir", "Ge", "Ge", "Ge", "Ge", "Ge", "Ge", "Ge", "Ge", "Ge", "Ge", "Ge", "Ge", "Ge", "Ge", "Ge", "Ge", "Ge", "Ge", "Ge", "Ge", "Ge", "Ge", "Ge", "Ge", "Ge", "Ge", "Ge", "Ge", "Ge", "Ge", "Ge", "Ge", "Ge", "Ge", "Ge", "Ge", "Ge", "Ge", "Ge", "Ge", "Ge", "Ge", "Ge", "Ge", "Ge", "Ge", "Ge", "Ir", "Ge", "Ge", "Ge", "Ge", "Ge", "Ge", "Ir", "Ir", "Ir", "Ir", "Ge", "Ir", "Ir", "Ir", "Nb", "Nb", "Nb", "Ir", "Ir", "Ir", "Ir", "Ir", "Ir", "Nb", "Nb", "Nb", "Ir", "Ir", "Ir", "Ir", "Ir", "Ir", "Ir", "Ir", "Ir", "Nb", "Nb", "Nb", "Ir", "Ir", "Ir"], "cartesian_positions_angstrom": [[-5.495, 7.922, -13.806], [-0.121, 2.563, -13.758], [-2.8, 5.242, -13.784], [-3.464, 9.951, -13.765], [-0.817, 7.267, -13.755], [1.884, 4.57, -13.69], [-0.497, 4.976, -12.472], [-3.146, 7.54, -12.429], [2.257, 2.234, -12.398], [-5.114, 5.609, -12.391], [-2.49, 2.934, -12.384], [0.243, 0.217, -12.32], [-0.387, 2.299, -11.127], [-3.572, 9.742, -11.031], [-0.799, 7.301, -10.978], [-2.815, 5.298, -10.934], [-5.815, 7.55, -10.932], [1.758, 4.465, -10.916], [-0.367, 5.236, -9.778], [-2.884, 7.657, -9.69], [-5.242, 10.617, -9.508], [-1.45, 3.174, -9.053], [-3.669, 4.114, -8.977], [-5.888, 8.422, -8.505], [2.084, 4.871, -8.327], [-7.902, 8.007, -7.144], [-0.019, 3.938, -7.204], [-3.661, 7.945, -7.228], [-0.754, 8.031, -6.856], [0.041, 1.984, -5.67], [-0.063, 5.959, -5.706], [-4.016, 6.021, -5.677], [-3.974, 9.988, -5.742], [-2.007, 10.033, -4.257], [2.007, 2.007, -4.257], [2.007, 6.02, -4.257], [-2.007, 6.02, -4.257], [-6.02, 8.027, -2.838], [2.007, 4.013, -2.838], [-2.007, 4.013, -2.838], [-2.007, 8.027, -2.838], [0.0, 8.027, -1.419], [-4.013, 8.027, -1.419], [4.013, 4.013, -1.419], [0.0, 4.013, -1.419], [-4.013, 6.02, 0.0], [-4.013, 10.033, 0.0], [0.0, 2.007, 0.0], [0.0, 6.02, 0.0], [2.007, 6.02, 1.419], [-2.007, 6.02, 1.419], [-2.007, 10.033, 1.419], [2.007, 2.007, 1.419], [-2.007, 4.013, 2.838], [-2.007, 8.027, 2.838], [-6.02, 8.027, 2.838], [2.007, 4.013, 2.838], [4.013, 4.013, 4.257], [0.0, 4.013, 4.257], [0.0, 8.027, 4.257], [-4.013, 8.027, 4.257], [0.102, 1.975, 5.72], [0.0, 6.038, 5.742], [-4.045, 6.054, 5.683], [-4.04, 10.001, 5.62], [-6.116, 6.077, 7.061], [-5.885, 9.723, 7.209], [-2.232, 5.823, 7.33], [2.235, 5.886, 7.327], [-0.007, 6.424, 8.187], [-2.017, 8.094, 8.446], [2.601, 3.732, 8.491], [-3.539, 4.715, 9.054], [-6.268, 7.77, 8.925], [-0.427, 2.615, 9.288], [-0.392, 5.41, 10.498], [1.82, 2.48, 10.477], [-5.208, 5.926, 10.484], [-0.11, 0.387, 10.473], [-2.549, 3.143, 10.595], [-3.202, 7.977, 10.646], [-3.741, 10.084, 11.868], [-1.045, 7.433, 11.879], [1.613, 4.735, 11.933], [-5.806, 8.157, 11.84], [-3.027, 5.374, 11.945], [-0.326, 2.729, 11.986], [-5.378, 5.77, 13.215], [-0.028, 0.399, 13.252], [-2.712, 3.078, 13.286], [1.994, 2.398, 13.303], [-3.382, 7.754, 13.313], [-0.705, 5.107, 13.327], [1.628, 4.736, 14.642], [-1.052, 7.443, 14.604], [-3.714, 10.09, 14.619], [-0.38, 2.734, 14.676], [-3.049, 5.428, 14.641], [-5.736, 8.077, 14.624], [-0.042, 0.381, 16.026], [-2.726, 3.058, 16.045], [-5.391, 5.738, 16.024], [1.962, 2.402, 16.031], [-0.716, 5.087, 16.044], [-3.4, 7.745, 16.036], [-0.404, 2.719, 17.45], [-3.059, 5.389, 17.457], [-5.737, 8.082, 17.424], [1.613, 4.733, 17.453], [-1.053, 7.407, 17.418], [-3.736, 10.08, 17.418]]}}, {"contact_face": "(111)", "contact_strains_percent": [2.9, -1.0], "area_angstrom2": 80.5, "formula": "Ge71Ir56Nb18", "electron_barrier_eV": 0.4, "hole_barrier_eV": 0.26, "interface_energy_J_per_m2": 1.45, "rough_electron_barriers_at_the_semiconductors_upper_and_lower_faces_from_the_field_in_its_middle_eV": [0.48, 0.31], "depth_of_the_deepest_atom_whose_bonding_differs_from_the_bulks_angstrom": 5.6, "k_mesh": [6, 2, 1], "largest_force_eV_per_angstrom": 0.073, "relaxation_settled": true, "thickest_mixed_layer_angstrom": 0.7, "contact_atoms": 74, "contact_atoms_over_3.6_angstrom_from_the_semiconductors": 48, "structure_from_the_learned_potential": {"lattice_angstrom": [[4.013, 4.013, 0.0], [-12.04, 8.027, 0.0], [2.773, -2.376, 33.297]], "species": ["Nb", "Nb", "Nb", "Ir", "Ir", "Ir", "Ir", "Ir", "Ir", "Ir", "Ir", "Ir", "Ir", "Ir", "Nb", "Ir", "Ir", "Nb", "Nb", "Ir", "Ir", "Ir", "Ir", "Ir", "Ge", "Ge", "Ge", "Ge", "Ge", "Ge", "Ge", "Ge", "Ir", "Ir", "Ge", "Ge", "Ge", "Ge", "Ge", "Ge", "Ge", "Ge", "Ge", "Ge", "Ge", "Ge", "Ge", "Ge", "Ge", "Ge", "Ge", "Ge", "Ge", "Ge", "Ge", "Ge", "Ge", "Ge", "Ge", "Ge", "Ge", "Ge", "Ge", "Ge", "Ge", "Ge", "Ge", "Ge", "Ge", "Ge", "Ge", "Ge", "Ge", "Ge", "Ge", "Ge", "Ge", "Ge", "Ge", "Ge", "Ge", "Ge", "Ge", "Ge", "Ge", "Ge", "Ge", "Ge", "Ge", "Ge", "Ge", "Ge", "Ge", "Ge", "Ge", "Ge", "Ge", "Ir", "Ir", "Ir", "Nb", "Ir", "Nb", "Ir", "Ir", "Ir", "Nb", "Ir", "Ir", "Ir", "Ir", "Ir", "Ir", "Ir", "Ir", "Ir", "Ir", "Ir", "Nb", "Nb", "Nb", "Nb", "Nb", "Nb", "Ir", "Ir", "Ir", "Ir", "Ir", "Ir", "Ir", "Ir", "Ir", "Nb", "Nb", "Nb", "Ir", "Ir", "Ir", "Ir", "Ir", "Ir", "Ir", "Ir", "Ir"], "cartesian_positions_angstrom": [[-3.149, 7.128, -13.147], [-1.769, 1.767, -13.134], [-8.464, 8.47, -13.138], [0.898, 1.102, -13.189], [-6.471, 10.458, -13.184], [-7.799, 5.779, -13.188], [0.229, 3.8, -13.17], [-5.81, 7.777, -13.161], [-0.431, 6.448, -13.17], [-5.137, 5.106, -13.168], [2.905, 3.12, -13.161], [-2.444, 4.43, -13.168], [-1.996, 5.992, -11.003], [-10.042, 8.022, -10.977], [-4.001, 3.989, -11.086], [-0.631, 0.67, -10.96], [-7.383, 7.318, -10.967], [1.289, 2.649, -11.043], [-5.307, 9.349, -11.046], [-8.029, 10.031, -10.945], [-6.716, 4.67, -10.882], [-4.739, 6.633, -10.846], [-1.295, 3.355, -10.833], [0.676, 5.352, -10.818], [-3.087, 6.969, -9.051], [-9.539, 9.465, -8.979], [-1.002, 5.078, -8.956], [-6.43, 10.558, -8.965], [2.103, 4.16, -8.785], [-6.147, 7.861, -8.78], [-2.497, 2.751, -8.792], [-5.555, 5.202, -8.782], [-0.168, 1.867, -8.44], [-7.867, 6.175, -8.375], [-4.003, 4.005, -7.198], [-4.29, 7.924, -7.103], [0.294, 4.094, -7.074], [-11.334, 7.929, -7.091], [-8.767, 8.132, -7.037], [-0.013, 2.021, -5.747], [-8.01, 5.989, -5.741], [-8.027, 10.047, -5.656], [-0.016, 6.077, -5.64], [-3.995, 5.959, -5.647], [-6.02, 10.033, -4.257], [-2.007, 6.02, -4.257], [-6.02, 6.02, -4.257], [2.007, 2.007, -4.257], [-2.007, 2.007, -4.257], [-10.033, 8.027, -2.838], [-2.007, 8.027, -2.838], [-6.02, 8.027, -2.838], [2.007, 4.013, -2.838], [-2.007, 4.013, -2.838], [-4.013, 8.027, -1.419], [0.0, 4.013, -1.419], [-4.013, 4.013, -1.419], [-8.027, 8.027, -1.419], [4.013, 4.013, -1.419], [-8.027, 6.02, 0.0], [0.0, 6.02, 0.0], [-4.013, 6.02, 0.0], [-8.027, 10.033, 0.0], [0.0, 2.007, 0.0], [-2.007, 6.02, 1.419], [2.007, 2.007, 1.419], [-2.007, 2.007, 1.419], [-6.02, 6.02, 1.419], [-6.02, 10.033, 1.419], [-2.007, 8.027, 2.838], [2.007, 4.013, 2.838], [-2.007, 4.013, 2.838], [-6.02, 8.027, 2.838], [-10.033, 8.027, 2.838], [0.0, 4.013, 4.257], [-8.027, 8.027, 4.257], [4.013, 4.013, 4.257], [-4.013, 4.013, 4.257], [-4.013, 8.027, 4.257], [-0.015, 6.001, 5.729], [-8.078, 9.995, 5.737], [0.065, 2.052, 5.725], [-4.012, 6.033, 5.651], [-8.019, 6.016, 5.682], [-6.013, 9.257, 6.894], [-5.993, 6.685, 6.939], [-1.959, 1.935, 7.113], [-2.086, 5.843, 7.155], [2.005, 2.154, 7.34], [-2.426, 3.724, 8.678], [2.396, 4.208, 8.876], [-10.921, 8.521, 8.976], [-6.057, 10.262, 9.116], [-7.946, 8.264, 9.145], [-2.538, 7.08, 9.242], [-0.257, 4.837, 9.287], [-5.733, 6.15, 9.32], [-4.13, 6.601, 11.092], [-0.174, 0.573, 11.103], [-0.866, 3.214, 11.119], [1.836, 2.534, 11.206], [-6.176, 4.564, 11.123], [-3.484, 3.908, 11.199], [-9.521, 7.91, 11.139], [-7.526, 9.884, 11.139], [1.237, 5.247, 11.154], [-4.822, 9.232, 11.267], [-6.864, 7.249, 11.188], [-1.482, 5.934, 11.186], [0.291, 2.086, 13.337], [2.301, 4.086, 13.363], [-2.405, 2.756, 13.37], [-6.391, 8.798, 13.378], [-3.052, 5.43, 13.368], [-9.08, 9.454, 13.367], [-8.412, 6.77, 13.388], [-5.05, 3.451, 13.39], [-3.704, 8.111, 13.404], [-0.365, 4.746, 13.347], [-11.101, 7.447, 13.361], [-5.712, 6.112, 13.402], [-7.948, 8.337, 15.684], [-2.59, 6.996, 15.672], [-1.26, 1.645, 15.667], [-10.632, 8.996, 15.618], [-5.274, 7.663, 15.629], [0.081, 6.319, 15.623], [-8.62, 11.002, 15.619], [-7.277, 5.663, 15.632], [-1.926, 4.313, 15.623], [-5.945, 10.342, 15.643], [-4.602, 4.99, 15.637], [0.741, 3.643, 15.621], [-4.82, 9.211, 17.836], [-3.476, 3.861, 17.821], [1.872, 2.52, 17.809], [-7.493, 9.888, 17.887], [-6.156, 4.525, 17.874], [-0.803, 3.187, 17.882], [-9.503, 7.884, 17.882], [-4.146, 6.533, 17.876], [1.202, 5.188, 17.881], [-6.826, 7.207, 17.872], [-1.47, 5.863, 17.876], [-0.133, 0.513, 17.866]]}, "structure_relaxed_in_r2scan": {"lattice_angstrom": [[4.013, 4.013, 0.0], [-12.04, 8.027, 0.0], [2.789, -2.388, 33.239]], "species": ["Nb", "Nb", "Nb", "Ir", "Ir", "Ir", "Ir", "Ir", "Ir", "Ir", "Ir", "Ir", "Ir", "Ir", "Nb", "Ir", "Ir", "Nb", "Nb", "Ir", "Ir", "Ir", "Ir", "Ir", "Ge", "Ge", "Ge", "Ge", "Ge", "Ge", "Ge", "Ge", "Ir", "Ir", "Ge", "Ge", "Ge", "Ge", "Ge", "Ge", "Ge", "Ge", "Ge", "Ge", "Ge", "Ge", "Ge", "Ge", "Ge", "Ge", "Ge", "Ge", "Ge", "Ge", "Ge", "Ge", "Ge", "Ge", "Ge", "Ge", "Ge", "Ge", "Ge", "Ge", "Ge", "Ge", "Ge", "Ge", "Ge", "Ge", "Ge", "Ge", "Ge", "Ge", "Ge", "Ge", "Ge", "Ge", "Ge", "Ge", "Ge", "Ge", "Ge", "Ge", "Ge", "Ge", "Ge", "Ge", "Ge", "Ge", "Ge", "Ge", "Ge", "Ge", "Ge", "Ge", "Ge", "Ir", "Ir", "Ir", "Nb", "Ir", "Nb", "Ir", "Ir", "Ir", "Nb", "Ir", "Ir", "Ir", "Ir", "Ir", "Ir", "Ir", "Ir", "Ir", "Ir", "Ir", "Nb", "Nb", "Nb", "Nb", "Nb", "Nb", "Ir", "Ir", "Ir", "Ir", "Ir", "Ir", "Ir", "Ir", "Ir", "Nb", "Nb", "Nb", "Ir", "Ir", "Ir", "Ir", "Ir", "Ir", "Ir", "Ir", "Ir"], "cartesian_positions_angstrom": [[-3.144, 7.112, -13.163], [-1.767, 1.742, -13.13], [-8.458, 8.451, -13.105], [0.894, 1.082, -13.192], [-6.467, 10.446, -13.191], [-7.788, 5.771, -13.181], [0.23, 3.794, -13.164], [-5.808, 7.762, -13.164], [-0.438, 6.436, -13.175], [-5.138, 5.094, -13.161], [2.909, 3.107, -13.17], [-2.453, 4.424, -13.167], [-1.992, 5.971, -11.02], [-10.033, 8.0, -10.976], [-3.994, 3.969, -11.1], [-0.638, 0.643, -10.97], [-7.364, 7.294, -10.954], [1.3, 2.628, -11.065], [-5.315, 9.325, -11.081], [-8.03, 10.015, -10.923], [-6.698, 4.637, -10.884], [-4.711, 6.61, -10.783], [-1.3, 3.34, -10.845], [0.666, 5.35, -10.769], [-3.04, 6.959, -9.024], [-9.536, 9.435, -8.973], [-1.028, 5.045, -8.953], [-6.45, 10.544, -8.944], [2.069, 4.139, -8.821], [-6.124, 7.847, -8.784], [-2.441, 2.72, -8.778], [-5.617, 5.226, -8.75], [-0.119, 1.744, -8.478], [-7.93, 6.253, -8.364], [-3.99, 4.025, -7.239], [-4.267, 7.931, -7.087], [0.268, 4.092, -7.062], [-11.315, 7.922, -7.01], [-8.79, 8.145, -6.967], [-0.026, 2.025, -5.752], [-8.002, 5.981, -5.74], [-8.031, 10.048, -5.625], [-0.022, 6.094, -5.656], [-3.995, 5.96, -5.649], [-6.02, 10.033, -4.257], [-2.007, 6.02, -4.257], [-6.02, 6.02, -4.257], [2.007, 2.007, -4.257], [-2.007, 2.007, -4.257], [-10.033, 8.027, -2.838], [-2.007, 8.027, -2.838], [-6.02, 8.027, -2.838], [2.007, 4.013, -2.838], [-2.007, 4.013, -2.838], [-4.013, 8.027, -1.419], [0.0, 4.013, -1.419], [-4.013, 4.013, -1.419], [-8.027, 8.027, -1.419], [4.013, 4.013, -1.419], [-8.027, 6.02, 0.0], [0.0, 6.02, 0.0], [-4.013, 6.02, 0.0], [-8.027, 10.033, 0.0], [0.0, 2.007, 0.0], [-2.007, 6.02, 1.419], [2.007, 2.007, 1.419], [-2.007, 2.007, 1.419], [-6.02, 6.02, 1.419], [-6.02, 10.033, 1.419], [-2.007, 8.027, 2.838], [2.007, 4.013, 2.838], [-2.007, 4.013, 2.838], [-6.02, 8.027, 2.838], [-10.033, 8.027, 2.838], [0.0, 4.013, 4.257], [-8.027, 8.027, 4.257], [4.013, 4.013, 4.257], [-4.013, 4.013, 4.257], [-4.013, 8.027, 4.257], [-0.002, 5.994, 5.719], [-8.058, 10.004, 5.735], [0.076, 2.062, 5.72], [-4.01, 6.033, 5.63], [-8.026, 6.012, 5.69], [-6.014, 9.22, 6.888], [-5.988, 6.658, 6.918], [-1.951, 1.99, 7.086], [-2.083, 5.814, 7.11], [2.018, 2.189, 7.348], [-2.498, 3.766, 8.634], [2.346, 4.277, 8.858], [-10.905, 8.535, 8.938], [-6.091, 10.286, 9.09], [-7.963, 8.35, 9.124], [-2.476, 7.066, 9.21], [-0.256, 4.794, 9.267], [-5.763, 6.175, 9.3], [-4.123, 6.596, 11.047], [-0.183, 0.579, 11.02], [-0.883, 3.218, 11.116], [1.825, 2.54, 11.173], [-6.179, 4.571, 11.091], [-3.487, 3.892, 11.14], [-9.515, 7.89, 11.102], [-7.518, 9.903, 11.134], [1.237, 5.242, 11.149], [-4.828, 9.231, 11.22], [-6.864, 7.281, 11.158], [-1.476, 5.936, 11.156], [0.296, 2.084, 13.295], [2.306, 4.079, 13.338], [-2.399, 2.762, 13.347], [-6.383, 8.802, 13.347], [-3.054, 5.426, 13.326], [-9.072, 9.452, 13.32], [-8.406, 6.766, 13.344], [-5.043, 3.448, 13.357], [-3.703, 8.111, 13.36], [-0.367, 4.752, 13.3], [-11.098, 7.462, 13.301], [-5.707, 6.116, 13.336], [-7.937, 8.317, 15.634], [-2.585, 6.985, 15.623], [-1.249, 1.628, 15.625], [-10.621, 8.987, 15.572], [-5.261, 7.658, 15.59], [0.094, 6.311, 15.586], [-8.61, 10.986, 15.572], [-7.27, 5.645, 15.582], [-1.921, 4.303, 15.584], [-5.936, 10.33, 15.599], [-4.592, 4.977, 15.591], [0.757, 3.63, 15.576], [-4.808, 9.197, 17.773], [-3.464, 3.842, 17.766], [1.884, 2.498, 17.755], [-7.482, 9.87, 17.836], [-6.135, 4.515, 17.818], [-0.789, 3.177, 17.831], [-9.492, 7.868, 17.838], [-4.139, 6.509, 17.826], [1.209, 5.17, 17.832], [-6.817, 7.188, 17.815], [-1.467, 5.851, 17.825], [-0.125, 0.497, 17.818]]}}], "notes_on_the_results": {"notes": ["at hole barriers under 0.02 eV the Fermi level is inside r²SCAN's own valence band, whose holes may hold the barrier up", "in 2 of its 4 cells the two crystals have mixed, so the interface isn't abrupt: the barrier there is that of the mixed layer found, and not of the contact's own crystal and face, and the interface energy includes the heat of that reaction, as far as this thin cell and short search let it go", "the search could add or remove atoms at the chemical potentials given, as if from a reservoir, and the interface energy includes what that gained; had the two crystals been their only source, with pure elements left over, the same cells would give 1.37 J/m², or less if those elements reacted in turn"]}, "run_times": ["structure search with the learned potential PET-MAD, 4 runs (111 to 153 atoms): 654 to 919 s each on 16 vCPUs (AMD EPYC, Intel Xeon).", "r²SCAN relaxation in our DFT code, 4 runs (111 to 153 atoms): 83 to 506 s each on 16 vCPUs (AMD EPYC, Intel Xeon).", "r²SCAN single point in our DFT code (153 atoms): 311 s on 60 vCPUs (AMD EPYC).", "r²SCAN single point in our DFT code, 3 runs (111 to 145 atoms): 133 to 416 s each on 16 vCPUs (AMD EPYC, Intel Xeon)."]}